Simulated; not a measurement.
{"formula": "Ho5Si3B", "space_group": "P6_3/mcm", "property": "optical response and colour of a metal", "method": {"name": "r²SCAN", "program": "our DFT code", "known_error": "In our tests on 21 metals, its reflectance near 633 nm missed the measured one by 4 percentage points in the median, but by 19 to 28 in copper, TiN and AuAl₂, and in an earlier test by 38 in VN."}, "notes": ["The spectrum is that of independent particles, without local fields or spin–orbit coupling. The free electrons' damping isn't calculated, but taken as 0.1 eV. The transitions between bands are smeared by 0.1 eV, and their lifetimes, which would smooth peaks and dips, are left out.", "A reflectance is a flat surface's at normal incidence, and the colour is that of its mirror reflection in daylight. They and ε are means over polarisations. The film is free-standing and has that mean ε, and the sunlight is AM1.5G. The sphere is far smaller than the wavelength, and a value for a range is a mean over photon energy.", "The 4f electrons of Ho are held in the core, so every transition from or to them is missing.", "The lowest plasmon is taken as the first energy at which ε₁ rises through zero with an ε₂ under 2, or under 5 if that zero is sharp. The strongest peak of energy loss can lie far higher. Over 8 eV ε₁ often grazes zero, so the plasmon can be many eV wide, and another zero could have counted. Its energy hasn't been tested against measurement.", "The remaining notes are on the crystal's structure and ground state.", "Ho is calculated as trivalent, with its 4f electrons held in the core, so their moment and levels are left out. Its PAW file is pslibrary's, regenerated with an added f projector that was set by agreement with VASP."], "values": {"unscreened_plasma_energy_of_free_electrons_eV": 2.28, "least_unscreened_plasma_energy_over_polarisations_eV": 1.74, "polarisation_of_plasmon_and_onset": "along c", "lowest_plasmon_eV": 15.08, "interband_onset_eV": null, "reflectance_percent": {"450 nm": 44, "550 nm": 45, "633 nm": 46, "650 nm": 46}, "permittivity_at_633_nm": {"ε1": 3.2, "ε2": 15}, "interband_ε2": {"0.5 eV": 40, "0.75 eV": 29, "1 eV": 24, "1.25 eV": 23, "1.5 eV": 18, "2 eV": 15, "3 eV": 12, "5 eV": 9.1}, "colour_CIELAB": {"L*": 73, "a*": 0, "b*": 1, "C*": 1}, "sunlight_absorbed_by_an_opaque_piece_percent": 49, "daylight_through_a_10_nm_film_percent": 31, "width_of_hyperbolic_range_eV": 0.0, "absorption_of_a_small_sphere_in_water_um2_per_um3": {"400 to 700 nm": 17, "700 to 1350 nm": 6.9}, "mean_interband_ε2_from_800_to_2500_nm": 25}, "structure": {"cell": {"a": 8.474, "c": 6.312}, "sites": [["Ho", "4d", "1/3", "2/3", 0], ["Ho", "6g", 0.2388, 0, 0.25], ["Si", "6g", 0.5999, 0, 0.25], ["B", "2b", 0, 0, 0]], "relaxed_in": "r²SCAN", "starting_structure": "a calculated one from the Materials Project"}, "ground_state": {"method": "r²SCAN", "program": "our DFT code", "energy_above_hull_meV_per_atom": 160, "magnetic_order_without_4f_moments": "none"}, "notes_on_the_results": {"notes": ["The free electrons' plasma energy is 2.28 eV (1.7 across c and 3.1 along c). The plasmon is given for light polarised along c, where the crystal conducts best. That polarisation's ε₁ first rises through zero at 1.02 eV, but with an ε₂ of 14 that is too damped to count as a plasmon. The lowest zero that is sharp, or has little loss, is the plasmon at 15.08 eV.", "Up to 8 eV, the mean ε₂ of the transitions between bands has a local peak of 9.8 at 5.1 eV. For light polarised along c, the ε₂ of the transitions between bands is already over 1 at 0.3 eV, the lowest energy that is looked at, so no onset is given. A clear window, in which it stays under 1 just above the plasmon, is looked for only where the plasmon lies under 5 eV.", "At 633 nm, depending on the polarisation, it reflects 43% across c and 51% along c, a contrast of 8 points.", "The absorption of a small sphere of it in water has no strong, clear peak between 0.5 and 5 eV, but rises to 43 μm² per μm³ by 5 eV. The sphere's plasmon needs ε₁ near −3.5 and a small ε₂.", "From 3.01 eV to 3.54 eV, ε₁ is negative for one polarisation and positive for another, and that is the widest of several such stretches. But to count as hyperbolic it has to be larger in size than ε₂ in both, and no such range is 0.05 eV wide. Within that stretch it comes nearest at 3.28 eV, where ε is 0.56 + 10i across c and −1.6 + 9.9i along c."]}, "run_times": {"this_property": ["Our DFT code, r²SCAN single point with independent-particle optics (18 atoms, 175 k-points, 161 empty bands): 30 min on 4 vCPUs (AMD EPYC)."]}}